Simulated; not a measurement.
{"material": "amorphous SiO₂/largely crystalline HfO₂ with an oxide layer of 75% Rb and 25% Ga", "family": "dipole layers between amorphous silica and largely crystalline hafnia", "design": {"dopant": "Ga", "codopant": "Rb", "share": 75}, "added_cations_1e14_per_cm2": {"Ga": 1.81, "Rb": 5.44}, "method": "Learned potentials made this structure. NEP89 quenched the two films, and PET-MAD relaxed them, and then, with every mass set to 25 u, melted the middle of the stack at 5000 K, held it at 3200 K for 4.5 ps, cooled it to 1400 K in 9 ps and then to 100 K, and relaxed it. r²SCAN at 500 eV (PAW, Γ point, dipole correction) then relaxed it for up to 12 steps, towards 0.12 eV/Å. Atoms tagged 0 stayed where the potentials put them, and those tagged 2 moved as one body. The undoped stacks' and crystalline oxides' values were calculated beforehand in the DFT code, with the same PAW files. A threshold shift is the vacuum step of a blank, which is the same stack with a layer of HfO₂, less this stack's.", "check_against_measurements": "This method missed its check: for six elements, differences between mean shifts were 0.32 V off, where 0.25 was allowed and predicting no change gives 0.44. That supports a large change's direction, and not its size. The other quantities are unchecked. No measured shift was compared for Ga. No measured shift was compared for Rb.", "limits": "There is no silicon channel, gate metal or fixed charge, and the layer was put at the interface by hand. The potentials have no explicit long-range electrostatics. PET-MAD's energies favour large dipoles more than r²SCAN's do, so it probably exaggerates differences between layers. The slab's free faces can set its gap. The melt's height is fixed by an assumed volume for each oxide, which the added thickness mostly repeats.", "note": "This is one small glass. Its step scatters from glass to glass by 0.6 to 1.2 V, depending on the layer, so only the mean of many is a prediction. A state's shares are as the DFT code divides it among the atoms, and another division would give other shares.", "zero_of_the_shifts": "The blank only adds HfO₂ to HfO₂, which should shift nothing, yet its vacuum step lies 0.26 ± 0.05 V from that of the stack with no layer, for an unknown cause. So the zero of these shifts is unsure by about that much, and those from the blank were mostly more negative than the measured ones.", "threshold_shift_of_all_cells_V": {"mean": -1.394, "standard_error": 0.114, "cells": 125, "mean_from_the_stack_with_no_layer": -1.127}, "r2SCAN": {"vacuum_step_hafnia_less_silica_eV": -0.2, "slab_gap_eV": 3.575, "highest_filled_state_shares": {"O": 0.92, "Si": 0.0, "Hf": 0.05, "Rb": 0.02, "Ga": 0.0}, "lowest_empty_state_shares": {"O": 0.51, "Si": 0.08, "Hf": 0.01, "Rb": 0.38, "Ga": 0.01}, "threshold_shift_V": -1.214, "largest_force_left_eV_per_angstrom": 0.103, "dopants": {"Ga": {"effective_coordination_number": 3.97, "oxygen_bond_angstrom": 1.853, "share_of_its_oxygens_on_Si": 0.29, "share_of_its_oxygens_on_Hf": 0.71}, "Rb": {"effective_coordination_number": 5.65, "oxygen_bond_angstrom": 2.925, "share_of_its_oxygens_on_Si": 0.48, "share_of_its_oxygens_on_Hf": 0.56}}, "Si_O_Si_bridges": 46, "oxygens_on_one_Si": 4, "O_O_bonds": 0}, "structure_from_the_learned_potentials": {"cell_angstrom": [10.5, 10.5, 29.0], "elements": "O O O O O Si Si O Si Si Si O Si Si O O O Si O Si Si O O Si Si Si O O O O O Si O O O O O O O O Si O O O Si O O O O O O O O Si O O O Si Si O Si Si Si O Si O Si O O O O O Hf O O O Hf O Hf O O O O O O O Hf O O O Hf Hf O O O O Hf O O O O O O Hf Hf O Hf O Hf O O Hf O O Hf Hf O O Hf O Hf O Hf O Hf O Hf O O Hf O Hf O O Hf O O O O O O O Hf Hf O Rb Rb O Rb Rb O Rb O O O Rb Ga Ga", "tags": "10101100000011110010110100110001001100111010000101011100101101001011011021122222121211221221222121211111111222211122211221121112221212122121121111111111111111", "positions_angstrom": [[9.842, 7.272, 10.696], [6.463, 9.793, 5.234], [8.267, 5.778, 12.252], [7.145, 3.904, 5.615], [5.466, 5.523, 12.146], [9.39, 0.693, 9.001], [5.062, 9.721, 6.072], [4.737, 3.018, 6.158], [2.286, 0.317, 6.151], [1.471, 7.931, 7.42], [6.609, 5.971, 8.507], [3.157, 4.156, 7.888], [1.866, 5.523, 13.09], [9.684, 5.785, 11.359], [1.206, 8.129, 8.976], [3.015, 4.419, 12.714], [5.326, 6.929, 8.132], [5.747, 4.28, 6.349], [2.512, 7.004, 12.838], [3.699, 2.698, 7.347], [0.287, 8.518, 10.2], [4.821, 3.204, 11.144], [3.79, 0.089, 5.515], [4.617, 4.176, 12.49], [8.681, 3.822, 6.182], [6.807, 9.943, 8.501], [9.928, 9.89, 9.841], [1.362, 8.846, 11.364], [4.597, 8.189, 5.962], [6.177, 4.528, 7.9], [0.676, 4.201, 8.526], [3.885, 2.256, 10.14], [8.748, 3.639, 7.802], [8.982, 10.395, 5.295], [0.408, 5.372, 12.336], [6.893, 5.917, 10.064], [1.889, 9.407, 6.863], [8.011, 6.479, 7.786], [9.762, 2.118, 9.724], [7.734, 0.675, 9.067], [2.177, 4.408, 9.205], [4.516, 2.015, 8.566], [5.385, 3.693, 13.812], [9.978, 0.842, 7.511], [9.97, 1.032, 5.895], [5.452, 10.163, 7.611], [8.366, 7.775, 5.472], [2.434, 2.937, 10.004], [2.732, 6.909, 7.168], [3.208, 9.545, 12.915], [0.962, 0.732, 5.287], [4.128, 8.22, 10.982], [3.69, 0.915, 11.068], [2.788, 8.314, 11.931], [9.45, 2.54, 5.535], [2.49, 1.681, 7.025], [6.619, 7.782, 11.967], [7.912, 9.303, 5.813], [5.651, 8.795, 11.168], [6.381, 9.068, 9.767], [9.066, 6.73, 6.526], [6.805, 6.221, 11.638], [4.341, 6.862, 6.823], [4.889, 5.607, 5.918], [4.209, 0.277, 12.505], [9.337, 5.275, 5.845], [9.795, 3.641, 9.047], [5.667, 10.15, 12.073], [0.046, 7.358, 6.857], [2.315, 5.649, 10.121], [9.356, 4.581, 10.309], [7.828, 9.237, 7.446], [9.602, 9.497, 22.226], [5.015, 9.844, 16.186], [9.34, 4.368, 18.087], [0.215, 0.747, 21.947], [6.934, 7.746, 23.317], [5.782, 2.497, 23.756], [4.343, 2.495, 22.237], [2.974, 9.488, 23.699], [8.925, 9.516, 20.007], [0.53, 5.997, 23.762], [1.589, 2.338, 19.251], [5.783, 6.0, 23.756], [9.233, 7.27, 17.892], [6.84, 6.04, 19.742], [6.934, 4.247, 23.322], [2.973, 5.991, 23.71], [4.214, 9.553, 20.038], [0.216, 4.245, 21.95], [9.599, 2.497, 22.229], [2.656, 7.722, 19.537], [2.937, 0.745, 21.751], [5.462, 4.245, 21.941], [2.974, 2.487, 23.715], [5.202, 5.612, 16.24], [9.601, 5.997, 22.225], [4.064, 2.483, 20.137], [0.53, 2.494, 23.766], [9.38, 5.992, 20.135], [6.617, 4.204, 18.094], [2.134, 0.208, 15.632], [4.122, 4.158, 18.215], [5.446, 2.496, 18.489], [0.194, 6.011, 18.5], [5.556, 2.374, 16.421], [3.821, 0.972, 15.816], [5.464, 7.743, 21.931], [4.345, 5.993, 22.236], [2.94, 7.733, 21.751], [8.221, 2.5, 23.694], [8.14, 7.663, 19.505], [3.893, 0.888, 18.02], [1.5, 7.371, 17.921], [1.682, 7.742, 23.336], [1.681, 4.242, 23.342], [8.19, 4.247, 21.737], [4.12, 7.675, 18.12], [5.313, 5.897, 18.313], [8.19, 0.751, 21.737], [6.931, 0.747, 23.32], [6.663, 8.145, 18.246], [2.744, 0.672, 19.683], [8.221, 9.497, 23.687], [2.724, 4.204, 19.612], [1.673, 9.552, 19.519], [8.19, 0.901, 19.6], [2.938, 4.234, 21.758], [0.531, 9.494, 23.764], [4.347, 9.493, 22.228], [0.265, 2.815, 16.05], [1.683, 0.743, 23.338], [3.184, 3.091, 15.614], [0.218, 7.747, 21.942], [7.955, 4.294, 19.631], [5.782, 9.497, 23.75], [8.222, 6.001, 23.689], [9.428, 2.572, 20.068], [8.192, 7.745, 21.735], [9.244, 1.141, 17.898], [6.517, 0.524, 18.499], [5.46, 0.747, 21.935], [10.459, 2.701, 18.039], [5.198, 9.479, 18.129], [4.292, 1.196, 13.775], [0.198, 9.493, 17.073], [7.444, 2.482, 11.399], [1.532, 5.357, 14.672], [7.526, 0.643, 15.754], [8.019, 5.608, 15.737], [6.894, 2.538, 19.933], [1.27, 1.684, 13.469], [1.559, 5.903, 20.003], [4.076, 5.925, 20.042], [1.449, 4.486, 17.773], [3.15, 7.745, 15.552], [4.878, 3.923, 15.609], [1.658, 4.003, 15.939]]}, "structure_after_r2SCAN": {"cell_angstrom": [10.5, 10.5, 29.0], "elements": "O O O O O Si Si O Si Si Si O Si Si O O O Si O Si Si O O Si Si Si O O O O O Si O O O O O O O O Si O O O Si O O O O O O O O Si O O O Si Si O Si Si Si O Si O Si O O O O O Hf O O O Hf O Hf O O O O O O O Hf O O O Hf Hf O O O O Hf O O O O O O Hf Hf O Hf O Hf O O Hf O O Hf Hf O O Hf O Hf O Hf O Hf O Hf O O Hf O Hf O O Hf O O O O O O O Hf Hf O Rb Rb O Rb Rb O Rb O O O Rb Ga Ga", "tags": "10101100000011110010110100110001001100111010000101011100101101001011011021122222121211221221222121211111111222211122211221121112221212122121121111111111111111", "positions_angstrom": [[9.812, 7.333, 10.698], [6.463, 9.793, 5.234], [8.243, 5.814, 12.238], [7.145, 3.904, 5.615], [5.402, 5.597, 12.046], [9.369, 0.726, 8.999], [5.062, 9.721, 6.072], [4.737, 3.018, 6.158], [2.286, 0.317, 6.151], [1.471, 7.931, 7.42], [6.609, 5.971, 8.507], [3.157, 4.156, 7.888], [1.871, 5.588, 12.979], [9.65, 5.831, 11.328], [1.179, 8.148, 8.965], [3.003, 4.459, 12.624], [5.326, 6.929, 8.132], [5.747, 4.28, 6.349], [2.519, 7.055, 12.709], [3.699, 2.698, 7.347], [0.269, 8.562, 10.188], [4.829, 3.227, 11.092], [3.79, 0.089, 5.515], [4.606, 4.224, 12.417], [8.681, 3.822, 6.182], [6.807, 9.943, 8.501], [9.902, 9.926, 9.837], [1.36, 8.928, 11.321], [4.597, 8.189, 5.962], [6.177, 4.528, 7.9], [0.676, 4.201, 8.526], [3.883, 2.277, 10.115], [8.748, 3.639, 7.802], [8.982, 10.395, 5.295], [0.401, 5.408, 12.253], [6.918, 5.969, 10.054], [1.889, 9.407, 6.863], [8.011, 6.479, 7.786], [9.74, 2.145, 9.731], [7.714, 0.703, 9.039], [2.175, 4.418, 9.196], [4.516, 2.015, 8.566], [5.426, 3.77, 13.71], [9.978, 0.842, 7.511], [9.97, 1.032, 5.895], [5.452, 10.163, 7.611], [8.366, 7.775, 5.472], [2.429, 2.959, 10.001], [2.732, 6.909, 7.168], [3.234, 9.586, 12.863], [0.962, 0.732, 5.287], [4.134, 8.293, 10.904], [3.681, 0.913, 10.984], [2.796, 8.385, 11.855], [9.45, 2.54, 5.535], [2.49, 1.681, 7.025], [6.601, 7.823, 11.981], [7.912, 9.303, 5.813], [5.656, 8.835, 11.15], [6.427, 9.056, 9.761], [9.066, 6.73, 6.526], [6.781, 6.264, 11.624], [4.341, 6.862, 6.823], [4.889, 5.607, 5.918], [4.205, 0.329, 12.436], [9.337, 5.275, 5.845], [9.784, 3.664, 9.051], [5.676, 10.21, 12.021], [0.046, 7.358, 6.857], [2.315, 5.68, 10.074], [9.322, 4.629, 10.277], [7.828, 9.237, 7.446], [9.543, 9.678, 22.013], [4.967, 9.998, 15.998], [9.303, 4.529, 17.875], [0.156, 0.929, 21.733], [6.875, 7.928, 23.104], [5.723, 2.678, 23.543], [4.284, 2.676, 22.024], [2.915, 9.67, 23.486], [8.884, 9.693, 19.787], [0.471, 6.179, 23.549], [1.535, 2.497, 19.036], [5.724, 6.182, 23.543], [9.182, 7.42, 17.668], [6.801, 6.22, 19.514], [6.875, 4.429, 23.109], [2.914, 6.173, 23.497], [4.148, 9.731, 19.83], [0.157, 4.427, 21.736], [9.54, 2.679, 22.016], [2.602, 7.895, 19.331], [2.878, 0.927, 21.538], [5.404, 4.426, 21.727], [2.915, 2.669, 23.502], [5.186, 5.769, 16.039], [9.542, 6.179, 22.012], [4.006, 2.662, 19.924], [0.472, 2.676, 23.553], [9.334, 6.172, 19.917], [6.571, 4.36, 17.902], [2.082, 0.349, 15.429], [4.075, 4.326, 17.991], [5.41, 2.651, 18.324], [0.154, 6.179, 18.29], [5.533, 2.502, 16.258], [3.762, 1.116, 15.677], [5.405, 7.925, 21.718], [4.286, 6.175, 22.023], [2.881, 7.914, 21.537], [8.162, 2.682, 23.481], [8.106, 7.841, 19.288], [3.837, 1.052, 17.825], [1.463, 7.537, 17.705], [1.623, 7.924, 23.122], [1.622, 4.424, 23.129], [8.131, 4.428, 21.524], [4.085, 7.84, 17.927], [5.275, 6.075, 18.121], [8.131, 0.933, 21.524], [6.872, 0.929, 23.106], [6.63, 8.349, 18.053], [2.675, 0.838, 19.486], [8.162, 9.679, 23.474], [2.685, 4.38, 19.403], [1.614, 9.721, 19.298], [8.14, 1.069, 19.395], [2.879, 4.416, 21.545], [0.472, 9.676, 23.55], [4.288, 9.675, 22.015], [0.213, 2.961, 15.842], [1.624, 0.924, 23.124], [3.159, 3.224, 15.439], [0.159, 7.929, 21.728], [7.918, 4.467, 19.424], [5.724, 9.678, 23.536], [8.163, 6.182, 23.476], [9.382, 2.747, 19.842], [8.133, 7.926, 21.521], [9.165, 1.313, 17.671], [6.454, 0.689, 18.332], [5.402, 0.928, 21.722], [10.396, 2.849, 17.844], [5.145, 9.644, 17.943], [4.274, 1.328, 13.632], [0.129, 9.656, 16.863], [7.42, 2.441, 11.578], [1.536, 5.492, 14.555], [7.445, 0.729, 15.559], [8.015, 5.627, 15.578], [6.855, 2.714, 19.748], [1.259, 1.81, 13.299], [1.51, 6.083, 19.799], [4.029, 6.085, 19.824], [1.41, 4.644, 17.585], [3.12, 7.888, 15.393], [4.855, 4.059, 15.496], [1.63, 4.119, 15.788]]}, "run_times": ["melt and quench of 2 cells with the learned potential PET-MAD, 64 runs (158 atoms): 2,617 to 5,335 s each on 4 vCPUs (AMD EPYC, Intel Xeon).", "r²SCAN relaxation, 125 runs (158 atoms): 124 to 1,173 s each on 16 vCPUs (AMD EPYC, Intel Xeon).", "HSE06 single point, 4 runs (158 atoms): 615 to 832 s each on 16 vCPUs (Intel Xeon)."]}